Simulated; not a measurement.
{"formula": "SeS2", "space_group": "C2", "property": "second-order optical susceptibility", "method": {"name": "r²SCAN perturbation theory to third order, for the electrons at low frequency with the ions held, on the structure from r²SCAN+rVV10", "program": "The DFT code, with our own scripts for the figures over directions", "known_error": "In our tests on 17 crystals with gaps over 1.5 eV in r²SCAN, a main entry was typically 15% from the one measured with infrared light and at worst 3 times it, in NaNO₂, and small entries were far rougher."}, "notes": ["The response has local fields but no excitons, and keeps r²SCAN's own gap, which is about 1.9 eV on its k-mesh, though a mesh can miss the band edges.", "d is half of χ⁽²⁾, in Voigt's notation with x, y and z along a, b and c. Symmetry, and Kleinman's at low frequency, gives the entries that aren't listed, and all change sign in the inverted crystal.", "A powder's d is Kurtz and Perry's root mean square over orientations, which ignores phase matching. The largest d is a size, without its sign.", "The remaining notes are on the crystal's structure and ground state.", "The gap in r²SCAN+rVV10 is typically 20 to 30% too narrow, by our tests."], "structure": {"cell": {"a": 7.698, "b": 4.287, "c": 4.612, "beta": 90.78}, "sites": [["Se", "2a", 0, 0, 0], ["S", "4c", 0.0955, 0.3271, 0.3458]], "relaxed_in": "r²SCAN+rVV10", "starting_structure": "a calculated one from the Alexandria database"}, "values": {"powder_d_pm_per_V": 46.3, "largest_d_with_pump_and_harmonic_polarised_alike_pm_per_V": 95.6, "light_polarised_for_that_d": "along b", "d_pm_per_V": {"d22": -95.6, "d16": 44.2, "d23": -15.1, "d14": -2.67}, "refractive_indices_for_light_polarised": {"along a": 2.157, "along b": 2.364, "along c": 3.059}, "miller_ratio_pm_per_V": 0.274}, "ground_state": {"method": "r²SCAN+rVV10", "program": "dft", "energy_above_hull_meV_per_atom": 49, "magnetic_order": "none"}, "notes_on_the_results": {"notes": ["Miller's ratio is the powder's d over the cube of the mean linear susceptibility. The run bounds its own numerical error at 0.17 pm/V in an entry of d."]}, "run_times": {"this_property": ["r²SCAN DFPT Raman tensors and χ⁽²⁾ with their ground state (3 atoms, 180 k-points, 648-point k-mesh for the density and further k-points of its own for the field's response): 37 s on 16 vCPUs (AMD EPYC)."]}}